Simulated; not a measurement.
{"formula": "Mg2ZnMoO6", "space_group": "R3", "property": "band gap", "method": {"name": "HSE06, without phonons or spin–orbit coupling, but for the values that name the coupling", "program": "dft", "known_error": "In our tests on 25 oxides of early transition metals to which it gave 2 to 4 eV, HSE06 missed the measured gap, mostly an edge of absorption, by 0.4 eV on average, and was usually too wide."}, "notes": ["HSE06's band edges were sought on its k-mesh, at points where the ground state's bands lie at or near their edges, and where its own levels pointed to a narrower gap. So a place that symmetry doesn't fix is usually taken from those bands, and is only rough.", "Coordinates of k are in the reciprocal axes of the conventional cell."], "values": {"band_gap_eV": 3.75, "gap_type": "indirect", "valence_top_at": "near k = (0, 0, 0.71)", "conduction_bottom_at": "zone-boundary point k = (0, 0, 1.5)", "least_direct_gap_eV": 3.78, "least_direct_gap_at": "near k = (0, 0, 1.07)", "band_gap_with_spin_orbit_eV": 3.74}, "structure": {"cell": {"a": 5.165, "c": 14.15}, "sites": [["Mg", "3a", 0, 0, 0], ["Mg", "3a", 0, 0, 0.4951], ["Zn", "3a", 0, 0, 0.7503], ["Mo", "3a", 0, 0, 0.2918], ["O", "9b", 0.021, 0.3426, 0.9049], ["O", "9b", 0.0477, 0.6746, 0.0602]], "relaxed_in": "r²SCAN", "starting_structure": "a calculated one from the Alexandria database"}, "ground_state": {"method": "r²SCAN", "program": "dft", "energy_above_hull_meV_per_atom": 47, "band_gap_eV": 2.62, "magnetic_order": "none"}, "notes_on_the_results": {"notes": ["The gap with spin–orbit coupling is HSE06's, less the 0.01 eV that the coupling takes from the gap in r²SCAN on this structure."]}, "run_times": {"this_property": ["HSE06 single point with band energies (10 atoms, 98 k-points, bands at 5 k-points): 20 s on 16 vCPUs (AMD EPYC).", "r²SCAN+SOC single point with band energies (10 atoms, 98 k-points, with a search for the band edges over many further k-points): 14 s on 16 vCPUs (AMD EPYC).", "Together these used 9.1 vCPU-minutes.", "Of these, the runs added for a study of the band edges with spin–orbit coupling (methods run: r²SCAN+SOC) used 3.7 vCPU-minutes.", "A calculation may also rest on runs that weren't added for it."]}}